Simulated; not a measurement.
{"material": "amorphous SiO₂/largely crystalline HfO₂ with an oxide layer of 75% Sc and 25% Mo", "family": "dipole layers between amorphous silica and largely crystalline hafnia", "design": {"dopant": "Sc", "codopant": "Mo", "share": 25}, "added_cations_1e14_per_cm2": {"Mo": 1.81, "Sc": 5.44}, "method": "Learned potentials made this structure. NEP89 quenched the two films, and PET-MAD relaxed them, and then, with every mass set to 25 u, melted the middle of the stack at 5000 K, held it at 3200 K for 4.5 ps, cooled it to 1400 K in 9 ps and then to 100 K, and relaxed it. r²SCAN at 500 eV (PAW, Γ point, dipole correction) then relaxed it for up to 12 steps, towards 0.12 eV/Å. Atoms tagged 0 stayed where the potentials put them, and those tagged 2 moved as one body. The undoped stacks' and crystalline oxides' values were calculated beforehand in the DFT code, with the same PAW files. A threshold shift is the vacuum step of a blank, which is the same stack with a layer of HfO₂, less this stack's.", "check_against_measurements": "This method missed its check: for six elements, differences between mean shifts were 0.32 V off, where 0.25 was allowed and predicting no change gives 0.44. That supports a large change's direction, and not its size. The other quantities are unchecked. No measured shift was compared for Mo. Measured with Sc alone, in other stacks: −0.05 V for a whole film of its oxide, with fixed charge taken out (Adachi et al., ECS Transactions 11(4), 157, 2007).", "limits": "There is no silicon channel, gate metal or fixed charge, and the layer was put at the interface by hand. The potentials have no explicit long-range electrostatics. PET-MAD's energies favour large dipoles more than r²SCAN's do, so it probably exaggerates differences between layers. The slab's free faces can set its gap. The melt's height is fixed by an assumed volume for each oxide, which the added thickness mostly repeats.", "note": "This is one small glass. Its step scatters from glass to glass by 0.6 to 1.2 V, depending on the layer, so only the mean of many is a prediction. A state's shares are as the DFT code divides it among the atoms, and another division would give other shares.", "zero_of_the_shifts": "The blank only adds HfO₂ to HfO₂, which should shift nothing, yet its vacuum step lies 0.26 ± 0.05 V from that of the stack with no layer, for an unknown cause. So the zero of these shifts is unsure by about that much, and those from the blank were mostly more negative than the measured ones. This layer's mean shift is negative from the blank and positive from the stack with no layer, so the calculation doesn't show which way it moves a threshold.", "threshold_shift_of_all_cells_V": {"mean": -0.052, "standard_error": 0.078, "cells": 125, "mean_from_the_stack_with_no_layer": 0.204}, "r2SCAN": {"vacuum_step_hafnia_less_silica_eV": -1.784, "slab_gap_eV": 2.975, "highest_filled_state_shares": {"Si": 0.0, "O": 0.96, "Hf": 0.04, "Sc": 0.0, "Mo": 0.0}, "lowest_empty_state_shares": {"Si": 0.0, "O": 0.42, "Hf": 0.05, "Sc": 0.01, "Mo": 0.52}, "threshold_shift_V": 0.38, "largest_force_left_eV_per_angstrom": 0.6, "dopants": {"Mo": {"effective_coordination_number": 4.05, "oxygen_bond_angstrom": 1.786, "share_of_its_oxygens_on_Si": 0.0, "share_of_its_oxygens_on_Hf": 0.5}, "Sc": {"effective_coordination_number": 4.78, "oxygen_bond_angstrom": 2.07, "share_of_its_oxygens_on_Si": 0.5, "share_of_its_oxygens_on_Hf": 0.3}}, "Si_O_Si_bridges": 41, "oxygens_on_one_Si": 14, "O_O_bonds": 0}, "structure_from_the_learned_potentials": {"cell_angstrom": [10.5, 10.5, 29.0], "elements": "Si O Si O O Si Si O Si O O O O Si O Si O O O O Si O Si O O Si Si Si O O O O Si O O Si O O O Si O O O Si O Si O O O O O O O Si Si O O O O O O O Si Si Si O Si O O Si O O O Hf O O O Hf Hf O Hf O O O O O O O O O O Hf O O O Hf O O O Hf O O O O O Hf O O O Hf O Hf O Hf Hf O Hf O O O O O Hf Hf O Hf Hf O O O Hf O Hf Hf O O Hf O O O Hf O Hf Hf O O Sc O Sc Sc O O Sc O O Mo O O O O Sc Mo O O O O Sc", "tags": "00001100011011111111101000011110101011010100110101001100111000000000110012211121221212212221111111212211222122122122121112221111221221122122211111111111111111111111111", "positions_angstrom": [[4.75, 7.036, 8.53], [2.42, 5.132, 5.784], [0.911, 1.338, 6.049], [9.968, 1.146, 5.28], [0.846, 8.561, 13.456], [7.241, 5.578, 9.206], [4.015, 5.354, 6.162], [6.361, 6.863, 8.74], [9.177, 10.267, 5.713], [10.067, 7.6, 9.484], [5.872, 0.022, 11.931], [8.077, 5.046, 7.883], [1.098, 2.095, 10.611], [4.602, 9.833, 12.709], [6.347, 4.526, 10.069], [1.081, 7.144, 12.73], [2.341, 4.373, 10.485], [10.306, 6.612, 11.893], [4.704, 1.05, 9.65], [1.898, 8.802, 9.614], [1.523, 4.85, 9.181], [4.184, 5.686, 7.771], [3.018, 8.303, 10.678], [8.884, 2.545, 7.995], [4.571, 6.675, 5.374], [6.017, 2.934, 6.137], [1.333, 4.062, 6.378], [5.868, 1.227, 10.857], [2.424, 7.236, 11.791], [4.802, 5.06, 12.206], [3.51, 9.555, 11.527], [9.097, 10.41, 7.353], [1.993, 1.291, 16.194], [2.568, 8.235, 5.393], [5.026, 8.408, 13.389], [8.727, 3.839, 7.022], [10.297, 0.673, 12.388], [7.037, 1.153, 9.691], [7.56, 3.459, 5.932], [9.788, 6.291, 10.388], [10.188, 4.301, 6.384], [3.949, 0.378, 13.734], [1.618, 2.688, 5.543], [0.97, 7.788, 8.746], [1.818, 6.392, 8.771], [10.134, 1.471, 10.979], [4.386, 8.223, 7.47], [8.993, 2.57, 11.171], [6.209, 0.022, 7.389], [9.789, 0.543, 9.712], [0.701, 8.116, 7.211], [10.209, 9.089, 5.193], [10.469, 4.967, 9.713], [1.792, 3.231, 11.518], [6.171, 10.5, 5.759], [0.667, 1.459, 7.649], [8.219, 6.093, 10.395], [2.998, 2.778, 12.436], [4.182, 7.452, 9.968], [5.818, 1.536, 5.298], [7.659, 10.104, 5.183], [1.819, 3.884, 7.899], [4.148, 8.184, 5.847], [5.887, 1.155, 8.499], [1.2, 8.951, 5.907], [4.926, 4.071, 5.744], [9.696, 1.158, 8.239], [5.078, 9.391, 5.258], [1.819, 10.228, 15.704], [6.065, 4.234, 11.665], [1.77, 10.483, 5.919], [5.759, 2.565, 7.708], [1.944, 7.965, 20.167], [4.31, 2.478, 23.393], [0.31, 9.482, 21.804], [5.523, 6.006, 17.609], [7.47, 3.976, 16.188], [4.009, 8.986, 20.015], [6.976, 7.728, 22.29], [7.751, 8.972, 17.54], [4.313, 5.977, 23.392], [3.167, 0.729, 23.814], [7.094, 0.863, 20.186], [5.609, 7.727, 23.762], [9.501, 4.655, 14.425], [0.312, 5.98, 21.804], [5.561, 9.481, 21.806], [5.632, 2.871, 14.621], [0.357, 4.228, 23.759], [8.086, 2.478, 22.001], [8.089, 5.979, 21.999], [3.928, 5.452, 16.535], [10.094, 3.85, 17.657], [1.82, 4.141, 20.201], [5.837, 2.606, 11.707], [6.173, 6.087, 19.438], [6.331, 2.121, 17.665], [9.477, 9.948, 19.416], [8.417, 4.229, 23.812], [2.43, 5.928, 19.44], [5.558, 2.48, 21.806], [3.168, 7.729, 23.814], [2.924, 9.573, 18.397], [0.534, 8.732, 17.443], [0.307, 2.477, 21.801], [9.562, 2.477, 23.389], [3.166, 4.229, 23.817], [8.294, 2.083, 14.437], [5.608, 4.228, 23.762], [9.565, 9.478, 23.392], [1.717, 0.732, 20.122], [9.561, 5.977, 23.389], [0.36, 0.73, 23.761], [4.989, 0.428, 17.257], [1.725, 4.229, 22.288], [2.838, 9.48, 22.002], [0.494, 10.408, 14.022], [5.561, 5.978, 21.805], [1.376, 1.717, 17.606], [7.685, 7.472, 15.155], [3.122, 4.334, 15.004], [8.419, 0.73, 23.817], [4.312, 9.479, 23.391], [6.975, 0.729, 22.291], [4.284, 7.064, 19.756], [0.842, 9.541, 19.348], [9.12, 8.441, 16.299], [0.418, 6.147, 19.051], [2.836, 2.48, 22.003], [2.839, 5.978, 22.002], [5.994, 2.382, 19.602], [5.608, 0.73, 23.763], [1.725, 0.728, 22.287], [2.565, 8.506, 16.641], [1.385, 2.002, 14.845], [8.087, 9.479, 22.008], [1.727, 7.729, 22.288], [3.249, 4.314, 18.198], [8.418, 7.726, 23.816], [0.359, 7.73, 23.76], [6.974, 4.229, 22.288], [6.52, 4.22, 20.091], [7.588, 9.529, 19.416], [2.351, 2.497, 19.174], [2.579, 6.68, 17.576], [9.508, 9.958, 15.129], [3.804, 6.011, 13.533], [6.994, 7.78, 20.179], [8.968, 3.395, 12.897], [7.593, 5.472, 14.715], [7.306, 4.563, 12.743], [5.486, 5.873, 14.884], [0.949, 4.267, 14.437], [3.595, 1.587, 16.28], [1.607, 6.04, 13.773], [9.692, 5.479, 17.968], [4.174, 1.704, 19.148], [0.599, 3.708, 12.57], [5.482, 9.784, 18.918], [4.507, 9.206, 16.369], [3.72, 2.296, 14.12], [6.982, 2.337, 15.588], [9.809, 6.456, 16.459], [8.103, 5.792, 18.681], [3.462, 7.165, 15.359], [6.436, 0.545, 15.856], [5.62, 7.914, 15.195]]}, "structure_after_r2SCAN": {"cell_angstrom": [10.5, 10.5, 29.0], "elements": "Si O Si O O Si Si O Si O O O O Si O Si O O O O Si O Si O O Si Si Si O O O O Si O O Si O O O Si O O O Si O Si O O O O O O O Si Si O O O O O O O Si Si Si O Si O O Si O O O Hf O O O Hf Hf O Hf O O O O O O O O O O Hf O O O Hf O O O Hf O O O O O Hf O O O Hf O Hf O Hf Hf O Hf O O O O O Hf Hf O Hf Hf O O O Hf O Hf Hf O O Hf O O O Hf O Hf Hf O O Sc O Sc Sc O O Sc O O Mo O O O O Sc Mo O O O O Sc", "tags": "00001100011011111111101000011110101011010100110101001100111000000000110012211121221212212221111111212211222122122122121112221111221221122122211111111111111111111111111", "positions_angstrom": [[4.75, 7.036, 8.53], [2.42, 5.132, 5.784], [0.911, 1.338, 6.049], [9.968, 1.146, 5.28], [0.94, 8.177, 13.85], [7.266, 5.602, 9.19], [4.015, 5.354, 6.162], [6.361, 6.863, 8.74], [9.177, 10.267, 5.713], [10.114, 7.608, 9.573], [5.74, 0.177, 12.034], [8.077, 5.046, 7.883], [1.276, 1.959, 10.765], [4.496, 9.834, 12.674], [6.426, 4.49, 10.006], [1.108, 6.926, 12.829], [2.252, 4.343, 10.531], [10.273, 6.516, 11.994], [4.689, 1.064, 9.634], [1.939, 8.795, 9.55], [1.479, 4.824, 9.198], [4.184, 5.686, 7.771], [2.978, 8.218, 10.654], [8.884, 2.545, 7.995], [4.571, 6.675, 5.374], [6.017, 2.934, 6.137], [1.333, 4.062, 6.378], [5.83, 1.268, 10.847], [2.295, 7.233, 11.766], [4.909, 5.179, 12.096], [3.542, 9.479, 11.419], [9.097, 10.41, 7.353], [2.196, 1.096, 16.301], [2.568, 8.235, 5.393], [5.102, 8.524, 13.38], [8.727, 3.839, 7.022], [10.835, 0.052, 12.219], [7.027, 1.146, 9.709], [7.56, 3.459, 5.932], [9.788, 6.294, 10.45], [10.188, 4.301, 6.384], [3.485, 0.228, 13.61], [1.618, 2.688, 5.543], [0.97, 7.788, 8.746], [1.772, 6.36, 8.776], [10.406, 1.098, 11.055], [4.386, 8.223, 7.47], [9.147, 1.963, 11.522], [6.209, 0.022, 7.389], [9.938, 0.46, 9.659], [0.701, 8.116, 7.211], [10.209, 9.089, 5.193], [10.421, 4.949, 9.749], [1.809, 3.216, 11.63], [6.171, 10.5, 5.759], [0.667, 1.459, 7.649], [8.213, 6.144, 10.393], [3.072, 3.104, 12.629], [4.137, 7.344, 9.968], [5.818, 1.536, 5.298], [7.659, 10.104, 5.183], [1.819, 3.884, 7.899], [4.148, 8.184, 5.847], [5.887, 1.155, 8.499], [1.2, 8.951, 5.907], [4.926, 4.071, 5.744], [9.696, 1.158, 8.239], [5.078, 9.391, 5.258], [2.044, 10.036, 15.858], [6.106, 4.264, 11.596], [1.77, 10.483, 5.919], [5.759, 2.565, 7.708], [2.288, 7.598, 20.146], [4.7, 2.132, 23.363], [0.7, 9.136, 21.775], [5.929, 5.85, 17.535], [7.432, 3.745, 16.075], [4.37, 8.657, 19.96], [7.366, 7.382, 22.261], [8.176, 8.849, 17.475], [4.702, 5.631, 23.362], [3.557, 0.383, 23.785], [7.444, 0.532, 20.159], [5.999, 7.381, 23.733], [9.492, 4.559, 14.425], [0.702, 5.634, 21.775], [5.95, 9.135, 21.777], [5.703, 2.519, 14.484], [0.747, 3.882, 23.73], [8.476, 2.132, 21.972], [8.478, 5.633, 21.97], [4.262, 5.25, 16.573], [10.792, 3.859, 16.726], [2.178, 3.819, 20.188], [5.8, 2.665, 11.646], [6.621, 5.762, 19.326], [6.657, 1.784, 17.615], [9.825, 9.711, 19.491], [8.806, 3.883, 23.783], [2.831, 5.61, 19.456], [5.947, 2.134, 21.776], [3.558, 7.383, 23.784], [3.247, 9.275, 18.406], [0.822, 8.494, 17.49], [0.697, 2.131, 21.772], [9.952, 2.131, 23.36], [3.556, 3.883, 23.788], [8.424, 1.924, 14.37], [5.998, 3.881, 23.732], [9.954, 9.132, 23.363], [2.113, 0.397, 20.13], [9.951, 5.631, 23.36], [0.75, 0.384, 23.732], [5.232, 0.135, 17.264], [2.115, 3.883, 22.259], [3.228, 9.133, 21.973], [0.956, 10.176, 14.004], [5.95, 5.632, 21.775], [1.619, 1.552, 17.725], [7.825, 7.354, 15.079], [3.279, 4.102, 15.163], [8.808, 0.384, 23.787], [4.702, 9.133, 23.362], [7.365, 0.383, 22.262], [4.71, 6.744, 19.757], [1.165, 9.216, 19.363], [9.341, 8.356, 16.045], [0.809, 5.67, 18.862], [3.225, 2.133, 21.974], [3.229, 5.632, 21.973], [6.385, 2.063, 19.556], [5.998, 0.384, 23.734], [2.114, 0.382, 22.258], [2.766, 8.239, 16.621], [1.596, 1.816, 14.948], [8.477, 9.133, 21.979], [2.117, 7.382, 22.259], [3.76, 4.085, 18.292], [8.808, 7.38, 23.787], [0.749, 7.384, 23.731], [7.364, 3.882, 22.259], [6.923, 3.904, 20.041], [7.964, 9.22, 19.371], [2.735, 2.159, 19.249], [2.99, 6.46, 17.634], [9.858, 9.968, 15.063], [3.78, 5.484, 13.632], [7.49, 7.4, 20.095], [9.007, 3.302, 12.845], [7.631, 5.321, 14.657], [7.369, 4.502, 12.664], [5.587, 5.654, 14.846], [0.894, 4.049, 14.65], [3.814, 1.349, 16.356], [1.673, 5.695, 13.706], [10.15, 5.242, 17.61], [4.559, 1.37, 19.16], [0.571, 3.505, 12.684], [5.839, 9.433, 18.868], [4.702, 8.944, 16.337], [3.726, 2.162, 14.197], [7.082, 2.076, 15.484], [10.19, 6.478, 16.338], [8.544, 5.26, 18.368], [3.585, 6.911, 15.285], [6.569, 0.261, 15.761], [5.709, 7.766, 15.03]]}, "run_times": ["melt and quench of 2 cells with the learned potential PET-MAD, 64 runs (167 atoms): 2,486 to 5,265 s each on 4 vCPUs (AMD EPYC, Intel Xeon).", "r²SCAN relaxation, 127 runs (167 atoms): 100 to 968 s each on 16 vCPUs (AMD EPYC, Intel Xeon).", "HSE06 single point, 4 runs (167 atoms): 435 to 449 s each on 16 vCPUs (AMD EPYC)."]}